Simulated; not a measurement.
{"formula": "V2AlC", "space_group": "P6_3/mmc", "property": "relaxed structure and ground state", "method": {"name": "MS2", "program": "VASP 6.6.1", "in_general": "The crystal is relaxed with density functional theory in VASP, a plane-wave PAW code, using MS2, a meta-GGA functional, with spin. DFT starts from a learned potential's guess (PET-MAD or PET-OMat) where that lies near the starting structure, and from the starting structure too where the guess goes far. A few collinear magnetic orders are tried wherever a moment survives, and the relaxation keeps the starting symmetry unless such an order lowers it. All this is at 0 K, for perfectly ordered crystals, without zero-point energy, spin–orbit coupling, a Hubbard U or long-range dispersion forces. VASP gives the energies, forces and stresses, and our own optimiser moves the atoms and the cell, with the stress corrected for the finite cutoff. In our tests, runs on one structure settled in states up to 0.17 eV per atom apart, and volumes were up to 8% too small."}, "structure": {"cell": {"a": 2.885, "c": 13.063}, "sites": [["V", "4f", "1/3", "2/3", 0.5857], ["Al", "2c", "1/3", "2/3", 0.25], ["C", "2a", 0, 0, 0]], "relaxed_in": "MS2", "starting_structure": "a calculated one from the Materials Project", "before_relaxation": {"space_group": "P6_3/mmc", "cell": {"a": 2.888, "c": 13.105}, "sites": [["V", "4f", "1/3", "2/3", 0.5864], ["Al", "2c", "1/3", "2/3", 0.25], ["C", "2a", 0, 0, 0]]}}, "values": {"volume_Å3_per_atom": 11.77, "density_g_per_cm3": 4.97, "formation_energy_eV_per_atom": -0.529, "band_gap_eV": 0.0, "magnetic_order": "none"}, "notes_on_the_results": {"notes": ["Relaxed V₂AlC: space group P6_3/mmc, 8 atoms in the primitive cell, 11.77 Å³ per atom, 4.97 g/cm³", "Neighbours: V has 3 C at 2.01 Å, 3 Al at 2.72 Å and 9 V (3 at 2.79 and 6 at 2.88 Å). Al has 6 V at 2.72 Å and 6 Al at 2.88 Å [anticuboctahedron]. C has 6 V at 2.01 Å [CV₆ octahedron].", "Formation energy: −0.529 eV per atom, from bcc V (space group Im-3m), fcc Al (space group Fm-3m) and graphite (space group P6_3/mmc).", "Magnetism: no moments. No lower state came from starting with parallel or opposed spins. The first, coarse run had moments, which died in the relaxation.", "Band gap (MS2): none, so it is a metal. The density of states at the Fermi level, averaged over about 0.1 eV, is 0.59 per eV per atom."]}, "run_times": {"this_calculation": ["VASP, MS2 single point, 10 runs (8 atoms): from 2.8 min (363 k-points, light settings) to 13 min (363 k-points, spin-polarised, light settings) on 4 vCPUs (AMD EPYC), summing to 57 min.", "VASP, MS2 single point, 2 runs (16 atoms, 216 k-points, spin-polarised, light settings): 9.4 to 20 min each on 16 vCPUs (AMD EPYC).", "The learned potential PET-OMat, finite-difference Hessian to precondition DFT's relaxation, 2 runs (8 atoms): 10 to 11 s each on 4 vCPUs (AMD EPYC).", "VASP, MS2 relaxation, 2 runs (8 atoms, 300 k-points, spin-polarised, 3 steps): 7.4 to 8.7 min each on 16 vCPUs (AMD EPYC).", "VASP, MS2 single point with band energies (8 atoms, 588 k-points, bands at 111 k-points): 3.7 min on 16 vCPUs (AMD EPYC).", "Together these used 17 vCPU-hours."]}}